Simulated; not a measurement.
{"formula": "In2S3", "space_group": "P2_1/m", "property": "elastic stiffness", "method": {"name": "r²SCAN, from the stresses under strains of about 1% with the atoms relaxed, at 0 K", "program": "dft", "known_error": "In our tests of r²SCAN on semiconductors and insulators without moments, the bulk modulus was typically 6% from the measured one (167 crystals), and the shear modulus 4%, mostly too high (57)."}, "notes": ["The constants are the independent ones, in Voigt's notation, with x along a and y in the plane of a and b.", "The first three moduli are a polycrystal's, as Hill's means of Reuss's and Voigt's bounds, and they give the sound speeds and the Debye temperature. The hydrostatic bulk modulus is a single crystal's, in the limit of zero pressure. The minimum conductivity is Cahill's estimate of what vibrations alone would carry in the same solid fully disordered, at high temperature, and isn't the crystal's.", "An elastically stable crystal can still have unstable vibrations.", "The remaining notes are on the crystal's structure and ground state.", "The gap in r²SCAN is typically 20 to 30% too narrow, by our tests."], "caution": "Some of these results are doubtful; see the notes after them.", "structure": {"cell": {"a": 6.588, "b": 3.945, "c": 11.343, "beta": 120.45}, "sites": [["In", "2e", 0.2231, 0.25, 0.121], ["In", "2e", 0.2068, 0.25, 0.4838], ["S", "2e", 0.4656, 0.25, 0.3665], ["S", "2e", 0.7715, 0.25, 0.013], ["S", "2e", 1.0566, 0.25, 0.6538]], "relaxed_in": "r²SCAN", "starting_structure": "a calculated one from the Open Quantum Materials Database"}, "values": {"bulk_modulus_GPa": 28.8, "shear_modulus_GPa": 10.2, "young_modulus_GPa": 27.3, "poisson_ratio": 0.34, "elastically_stable": true, "elastic_constants_GPa": {"C11": 57.0, "C12": 23.9, "C13": 7.4, "C22": 84.4, "C23": 15.4, "C33": 59.2, "C44": 11.4, "C55": 1.8, "C66": 16.4, "C15": 3.5, "C25": -2.2, "C35": 4.1, "C46": -6.6}, "density_g_per_cm3": 4.26, "hydrostatic_bulk_modulus_GPa": 24.8, "bulk_modulus_bounds_GPa": [24.8, 32.7], "shear_modulus_bounds_GPa": [4.2, 16.2], "universal_anisotropy_index": 15, "bulk_over_shear_modulus": 2.83, "young_moduli_along_x_y_z_GPa": [39.2, 57.3, 43.3], "linear_compressibilities_along_x_y_z_per_TPa": [20.0, 0.31, 20.2], "longitudinal_sound_speed_km_per_s": 3.15, "transverse_sound_speed_km_per_s": 1.55, "mean_sound_speed_km_per_s": 1.74, "debye_temperature_K": 176, "minimum_lattice_thermal_conductivity_W_per_m_K": 0.4}, "measured": ["Measured on In2S3 (I41/amd): bulk modulus 63 GPa (powder, high-pressure X-ray diffraction).", "Measured on In2S3 (I41/amd): bulk modulus 57 GPa (powder, 300 K, synchrotron X-ray diffraction in a diamond anvil cell).", "Measured on In2S3 (β, I41/amd): density 4.613 g/cm³ (single crystal).", "Measured on In2S3 (I41/amd): density 4.63 g/cm³."], "ground_state": {"method": "r²SCAN", "program": "dft", "energy_above_hull_meV_per_atom": 35, "magnetic_order": "none"}, "notes_on_the_results": {"notes": ["The crystal is so anisotropic that its polycrystal's shear modulus, and what follows from that, is only a rough guide.", "Its softest strain costs so little that a small error could make it unstable, so the shear modulus, and all that follows from that, is rough.", "The remaining notes are on the crystal's structure and ground state.", "The crystal's relaxation moved far from the starting structure.", "The crystal lies 35 meV per atom above another structure of this formula, a measured one (COD 4000813) in space group I4_1/amd."]}, "run_times": {"this_property": ["r²SCAN relaxation in a fixed cell for the elastic constants, 9 runs (10 atoms, 72 k-points): from 8 s to 21 s (both of those: 5 steps) on 16 vCPUs, summing to 1.8 min."]}}